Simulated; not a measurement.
{"formula": "Ni6ZnAl", "space_group": "P4/mmm", "property": "Bader charges", "method": {"name": "r²SCAN, with Bader's analysis of the density", "program": "our DFT code", "known_error": "In our tests on over 100 crystals, our DFT code's and VASP's mean charges of an element differed by 0.01 e in the median, and by about 0.3 e at most, in perchlorates, where our DFT code's match a calculation with all the electrons."}, "notes": ["Sites are numbered by element in the order of the structure's list, and are given only where an element's atoms differ by 0.05 e or more.", "A Bader charge is not an oxidation state: in a salt it's usually smaller, and in an alloy it also counts how the atoms share the space.", "Our own script averages the atoms' charges, and gives any maximum of the density on a bond between two like atoms of a non-metal or metalloid to those atoms.", "Electrons between the atoms, as in an electride, count as an atom's unless the density has a maximum there.", "The remaining notes are on the crystal's structure and ground state.", "r²SCAN can give a metal moments that are too large, or that the real one lacks, and can choose the wrong order."], "values": {"mean_charges_e": {"Ni": -0.4, "Zn": 0.32, "Al": 2.06}, "charges_of_unlike_sites_e": {"Ni1": -0.12, "Ni2": -0.65, "Ni3": -0.4}, "mean_basin_volumes_Å3": {"Ni": 12.1, "Zn": 10.4, "Al": 4.9}}, "structure": {"cell": {"a": 3.528, "c": 7.067}, "sites": [["Ni", "1a", 0, 0, 0], ["Ni", "1b", 0, 0, 0.5], ["Ni", "4i", 0, 0.5, 0.2511], ["Zn", "1c", 0.5, 0.5, 0], ["Al", "1d", 0.5, 0.5, 0.5]], "relaxed_in": "r²SCAN", "starting_structure": "a calculated one from the Alexandria database"}, "ground_state": {"method": "r²SCAN", "program": "our DFT code", "energy_above_hull_meV_per_atom": 11, "magnetic_order": "ferromagnetic"}, "run_times": {"this_property": ["Our DFT code, r²SCAN single point with Bader charges (8 atoms, 968 k-points, spin-polarised): 66 s on 4 vCPUs (AMD EPYC)."]}}